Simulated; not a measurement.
{"formula": "Mg2SnGeP4", "space_group": "I-4", "property": "Mössbauer parameters", "of": {"nucleus": "119Sn"}, "method": {"name": "r²SCAN", "program": "dft", "known_error": "In our tests its isomer shifts missed 27 measured ones by 0.12 mm/s on average, and its splittings were typically a quarter off, and too large for tin(II)."}, "notes": ["The parameters are for atoms at rest. The splitting has the sign of eQVzz, for the excited nucleus's tabulated quadrupole moment Q of −132 mb (Stone, IAEA, INDC(NDS)-0833, 2021).", "The isomer shift is against CaSnO₃ or SnO₂, from the density at the nucleus by a straight line that is fitted to measured shifts. How well it ranks similar crystals hasn't been tested.", "Spin–orbit coupling is left out, which can move the gradients at and beside Sn. In our tests it moved some heavy elements' by next to nothing, and Bi's in Bi₂Se₃ by over half.", "The remaining notes are on the crystal's structure and ground state.", "The gap in r²SCAN is typically 20 to 30% too narrow, by our tests."], "structure": {"cell": {"a": 5.828, "c": 11.08}, "sites": [["Mg", "2a", 0, 0, 0], ["Mg", "2c", 0, 0.5, 0.25], ["Sn", "2b", 0, 0, 0.5], ["Ge", "2d", 0, 0.5, 0.75], ["P", "8g", 0.2329, 0.2652, 0.6309]], "relaxed_in": "r²SCAN", "starting_structure": "a calculated one from the Open Quantum Materials Database"}, "values": {"sites": {"Sn": {"isomer_shift_mm_per_s": 1.59, "quadrupole_splitting_mm_per_s": 0.02, "Vzz_1e21_V_per_m2": -0.21, "asymmetry": 0, "Vzz_axis": "along c"}}}, "ground_state": {"method": "r²SCAN", "program": "dft", "energy_above_hull_meV_per_atom": 7, "magnetic_order": "none"}, "notes_on_the_results": {"notes": ["By Löwdin's projections, Sn's valence shell holds 1.24 s and 2.24 p electrons, of which the p orbital along the axis of Vzz holds 0.74 electrons, and the two across it 0.75 each on average. These counts move charge from anions to cations, so they compare only between sites with like neighbours, and to about 0.03 electron. So small an imbalance says little about the gradient. In a few test crystals an s electron was worth about +3.6 mm/s of shift, and a p electron −0.4."]}, "run_times": {"this_property": ["r²SCAN single point with electric field gradients (8 atoms, 200 k-points): 6 s on 4 vCPUs (AMD EPYC).", "r²SCAN single point (8 atoms, 200 k-points): 7 s on 4 vCPUs (AMD EPYC).", "Together these used 52 vCPU-seconds."]}}